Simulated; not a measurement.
{"formula": "La4PdAl", "space_group": "P2_1/m", "property": "electric field gradients and quadrupole couplings", "method": {"name": "r²SCAN", "program": "our DFT code", "known_error": "In our tests on 74 crystals, 83 quadrupole couplings of various elements lay typically 10% from the measured ones, and within 25% four times in five, though small ones can be far off."}, "notes": ["The gradients are for atoms at rest. Vzz is the tensor's principal value of largest size. A coupling is the size of eQVzz/h, for the isotope's tabulated quadrupole moment Q (Stone, IAEA, INDC(NDS)-0833, 2021). A site's number counts its element's sites in the structure's order.", "The gradient at Pd is what is left of large parts that cancel. In our repeats of gradients over 0.3 × 10²¹ V/m² that passed our other checks, our DFT code's and VASP's sizes differed by over a quarter at 3 of 36 sites of Pd and 12 of 55 of Pt.", "At La1, La2, La3 and Pd, a coarser mesh of k-points may change the gradient by up to a quarter, or by 0.04 × 10²¹ V/m² where it is small."], "caution": "Some of these results are doubtful; see the notes after them.", "structure": {"cell": {"a": 5.441, "b": 7.356, "c": 8.929, "beta": 97.77}, "sites": [["La", "2e", 0.1765, 0.25, 0.05], ["La", "2e", 0.7816, 0.25, 0.6194], ["La", "4f", 0.3159, 0.522, 0.7249], ["Pd", "2e", 0.6745, 0.25, 0.9406], ["Al", "2e", 0.233, 0.25, 0.4154]], "relaxed_in": "r²SCAN", "starting_structure": "a calculated one from the Alexandria database"}, "values": {"sites": {"La1": {"Vzz_1e21_V_per_m2": 5.54, "asymmetry": 0.72, "isotope": "139La", "quadrupole_coupling_size_MHz": 27.6, "highest_NQR_line_MHz": 5.59}, "La2": {"Vzz_1e21_V_per_m2": -3.33, "asymmetry": 0.51, "isotope": "139La", "quadrupole_coupling_size_MHz": 16.6, "highest_NQR_line_MHz": 3.46}, "La3": {"Vzz_1e21_V_per_m2": 7.24, "asymmetry": 0.74, "isotope": "139La", "quadrupole_coupling_size_MHz": 36.1, "highest_NQR_line_MHz": 7.28}, "Pd": {"Vzz_1e21_V_per_m2": -13.1, "asymmetry": 0.91, "isotope": "105Pd", "quadrupole_coupling_size_MHz": 209, "highest_NQR_line_MHz": 56.2}, "Al": {"Vzz_1e21_V_per_m2": 0.65, "asymmetry": 0.89, "Vzz_axis": "along b", "isotope": "27Al", "quadrupole_coupling_size_MHz": 2.32, "highest_NQR_line_MHz": 0.625}}}, "ground_state": {"method": "r²SCAN", "program": "our DFT code", "energy_above_hull_meV_per_atom": 53, "magnetic_order": "none"}, "notes_on_the_results": {"notes": ["By Löwdin's projections, Al's p orbital along the axis of Vzz holds 0.77 electrons, and the two across it 0.74 each on average. These counts move charge from anions to cations, so they compare only between sites with like neighbours, and to about 0.03 electron. In our tests an imbalance of under 0.2 electron followed the gradient poorly.", "Where the asymmetry is near 1, Vzz's sign and axis say little."]}, "run_times": {"this_property": ["Our DFT code, r²SCAN single point with electric field gradients, 2 runs (12 atoms): 16 s (270 k-points) and 43 s (588 k-points) on 16 vCPUs (AMD EPYC).", "Our DFT code, r²SCAN single point (12 atoms, 270 k-points): 22 s on 16 vCPUs (AMD EPYC).", "Together these used 22 vCPU-minutes."]}}